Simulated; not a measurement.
{"formula": "NaHSe2", "space_group": "P1", "property": "band gap", "method": {"name": "HSE06, without phonons or spin–orbit coupling, but for the values that name the coupling", "program": "dft", "known_error": "In our tests on 150 semiconductors to which it gave 1 to 4 eV, HSE06 missed the measured gap by 0.3 eV on average, and was up to about 1 eV too narrow in ionic ones."}, "notes": ["HSE06's band edges were sought on its k-mesh, at points where the ground state's bands lie at or near their edges, and where its own levels pointed to a narrower gap. So a place that symmetry doesn't fix is usually taken from those bands, and is only rough.", "Coordinates of k are in the reciprocal axes of the conventional cell."], "caution": "The crystal's structure or ground state is in some doubt; see the notes after the results.", "values": {"band_gap_eV": 2.12, "gap_type": "direct", "valence_top_at": "near k = (0.49, 0.06, −0.46)", "conduction_bottom_at": "near k = (0.49, 0.06, −0.46)", "least_direct_gap_eV": 2.12, "band_gap_with_spin_orbit_eV": 2.11}, "structure": {"cell": {"a": 5.419, "b": 5.541, "c": 9.776, "alpha": 92.1, "beta": 88.23, "gamma": 72.23}, "sites": [["Na", "1a", 0, 0, 0], ["Na", "1a", 0.2237, 0.4822, 0.6629], ["Na", "1a", 0.7262, 0.648, 0.3188], ["H", "1a", 0.3645, 0.3013, 0.192], ["H", "1a", 0.6594, 0.6201, 0.8496], ["H", "1a", 0.8679, 0.0824, 0.553], ["Se", "1a", 0.1823, 0.4464, 0.9626], ["Se", "1a", 0.4355, 0.215, 0.3324], ["Se", "1a", 0.6756, 0.6647, 0.6177], ["Se", "1a", 0.7164, 0.5683, 0.998], ["Se", "1a", 0.7371, 0.0584, 0.6871], ["Se", "1a", 0.9044, 0.095, 0.3019]], "relaxed_in": "r²SCAN", "starting_structure": "a calculated one from the Alexandria database"}, "ground_state": {"method": "r²SCAN", "program": "dft", "energy_above_hull_meV_per_atom": 72, "band_gap_eV": 1.49, "magnetic_order": "none"}, "notes_on_the_results": {"notes": ["The gap with spin–orbit coupling is HSE06's, less the 0.01 eV that the coupling takes from the gap in r²SCAN on this structure.", "The remaining notes are on the crystal's structure and ground state.", "The crystal's relaxation moved far from the starting structure."]}, "run_times": {"this_property": ["HSE06 single point with band energies (12 atoms, 60 k-points, bands at 8 k-points): 64 s on 16 vCPUs (Intel Xeon).", "r²SCAN+SOC single point with band energies (12 atoms, 32 k-points, with a search for the band edges over many further k-points): 59 s on 16 vCPUs (Intel Xeon).", "Together these used 33 vCPU-minutes.", "Of these, the runs added for a study of the band edges with spin–orbit coupling (methods run: r²SCAN+SOC) used 16 vCPU-minutes.", "A calculation may also rest on runs that weren't added for it."]}}